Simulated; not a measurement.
{"formula": "WTe2", "space_group": "R3m", "property": "electronic permittivity and Born charges", "method": {"name": "HSE06 perturbation theory, with the ions held, on the structure from r²SCAN+rVV10", "program": "dft", "known_error": "In our tests of HSE06 on 19 crystals without moments, the electronic permittivity was typically 2% from the measured one, and at worst 35% too low."}, "notes": ["The indices and the reflectance, at normal incidence, hold well below the gap and above the vibrations, and the polarisability is by Clausius and Mossotti's relation. A single permittivity is a mean over directions, and the single index and the reflectance follow from the mean electronic permittivity. The principal indices are listed lowest first, and the birefringence is their spread.", "Tensors have x along a and y in the plane of a and b, and a Born tensor is that of the atom at its site's listed position, with a row for each direction of the field. An element's sites are numbered in the structure's order.", "The structure's stability wasn't tested in HSE06.", "The values leave out spin–orbit coupling.", "The remaining notes are on the crystal's structure and ground state.", "Without spin–orbit coupling, a narrow gap in r²SCAN+rVV10 of a compound of Sb, Te, Hg or Tl can be too wide as well as too narrow.", "With spin–orbit coupling a gap in r²SCAN+rVV10 is usually too narrow, so it needn't be nearer the real one than the gap without."], "caution": "Some of these results are doubtful; see the notes after them.", "values": {"electronic_permittivity": 13.7, "refractive_index": 3.7, "principal_refractive_indices": [2.744, 4.094, 4.094], "birefringence": 1.351, "reflectance_below_the_gap": 0.33, "electronic_polarisability_Å3_per_formula_unit": 15.0, "electronic_permittivity_tensor": [[16.8, 0, 0], [0, 16.8, 0], [0, 0, 7.53]], "born_charges_e": [{"site": "W", "mean": -2.13, "tensor": [[-2.62, 0, 0], [0, -2.62, 0], [0, 0, -1.15]]}, {"site": "Te1", "mean": 1.09, "tensor": [[1.33, 0, 0], [0, 1.33, 0], [0, 0, 0.63]]}, {"site": "Te2", "mean": 1.04, "tensor": [[1.29, 0, 0], [0, 1.29, 0], [0, 0, 0.53]]}]}, "structure": {"cell": {"a": 3.543, "c": 21.452}, "sites": [["W", "3a", 0, 0, 0], ["Te", "3a", 0, 0, 0.2496], ["Te", "3a", 0, 0, 0.4172]], "relaxed_in": "r²SCAN+rVV10", "starting_structure": "a calculated one from the Open Quantum Materials Database"}, "ground_state": {"method": "r²SCAN+rVV10", "program": "dft", "energy_above_hull_meV_per_atom": 35, "magnetic_order": "none"}, "notes_on_the_results": {"notes": ["Those differ slightly, which adds to the error of any difference between the runs, and can by itself fail a check.", "The field's first k-mesh was too coarse, so HSE06's response is from a finer one.", "Where the gap without exact exchange is narrow or closed, as it is here, HSE06's electronic permittivity can be far off.", "The remaining notes are on the crystal's structure and ground state.", "The crystal lies 35 meV per atom above another structure of this formula, one from the Materials Project in space group Pmn2_1."]}, "run_times": {"this_property": ["HSE06 single point (3 atoms, 100 k-points): 8 s on 16 vCPUs (Intel Xeon).", "HSE06 DFPT permittivity and Born charges with their ground state (3 atoms, 100 k-points): 4.3 min on 16 vCPUs (Intel Xeon).", "r²SCAN DFPT permittivity and Born charges with their ground state (3 atoms, 100 k-points): 22 s on 4 vCPUs (AMD EPYC).", "r²SCAN DFPT permittivity and Born charges with their ground state (3 atoms, 338 k-points, further k-points of its own for the field's response): 38 s on 4 vCPUs (AMD EPYC).", "HSE06 DFPT permittivity and Born charges with their ground state (3 atoms, 400 k-points, further k-points of its own for the field's response): 35 s on 32 vCPUs (Intel Xeon).", "Together these used 93 vCPU-minutes."]}}